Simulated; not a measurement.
{"formula": "LaScIn2", "space_group": "P4/mmm", "property": "Bader charges", "method": {"name": "r²SCAN, with Bader's analysis of the density", "program": "our DFT code", "known_error": "In our tests on over 100 crystals, our DFT code's and VASP's mean charges of an element differed by 0.01 e in the median, and by about 0.3 e at most, in perchlorates, where our DFT code's match a calculation with all the electrons."}, "notes": ["A Bader charge is not an oxidation state: in a salt it's usually smaller, and in an alloy it also counts how the atoms share the space.", "Our own script averages the atoms' charges, and gives any maximum of the density on a bond between two like atoms of a non-metal or metalloid to those atoms.", "Electrons between the atoms, as in an electride, count as an atom's unless the density has a maximum there."], "caution": "The crystal's structure or ground state is in some doubt; see the notes after the results.", "values": {"mean_charges_e": {"La": 1.11, "Sc": 1.37, "In": -1.24}, "mean_basin_volumes_Å3": {"La": 26.0, "Sc": 13.8, "In": 33.0}}, "structure": {"cell": {"a": 3.716, "c": 7.657}, "sites": [["La", "1a", 0, 0, 0], ["Sc", "1b", 0, 0, 0.5], ["In", "2h", 0.5, 0.5, 0.2873]], "relaxed_in": "r²SCAN", "starting_structure": "a calculated one from the Alexandria database"}, "ground_state": {"method": "r²SCAN", "program": "our DFT code", "energy_above_hull_meV_per_atom": 29, "magnetic_order": "ferromagnetic", "kind_of_order_is_decided_in_this_method": false}, "notes_on_the_results": {"notes": ["The remaining notes are on the crystal's structure and ground state.", "The magnetic order is undecided, since the lowest states are too close to rank with confidence. DFT often gives a metal weak moments that the real one lacks, so this one's may not be real."]}, "run_times": {"this_property": ["Our DFT code, r²SCAN single point with Bader charges, 2 runs (4 atoms, 1,944 k-points, spin-polarised): 57 to 80 s each on 4 vCPUs (AMD EPYC)."]}}